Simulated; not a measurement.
{"formula": "Ni6Zn2CN", "space_group": "P4/mmm", "property": "relaxed structure and formation energy", "method": {"name": "r²SCAN", "program": "our DFT code", "known_error": "On alloys and other crystals with few anions or none in our tests, it missed measured formation enthalpies by 0.05 eV per atom and volumes by 1.5% on average. Its competing phases and elements may have used any of our builds. Put on one zero, their energies agreed within 0.13 meV per atom in nine of ten, but about one magnetic run in fifty ended in another state."}, "notes": ["A learned potential took the relaxation's first steps, and DFT finished it. No distortion of lower symmetry was looked for, except any that an order of spins or orbitals brings, so the crystal may be unstable against one.", "The hull is built from a list of measured and predicted phases of these elements, in the same method. Most of those were relaxed by a learned potential and then loosely by DFT, which in a few left the potential's cell as it was.", "In our tests the cohesive energies of 22 transition metals missed by 0.4 eV per atom on average, and a compound carries its elements' errors in proportion.", "The states at the Fermi level are averaged over about 0.1 eV.", "A label such as Ni1 counts that element's sites, in the structure's order.", "Our list of phases has no other structure of this formula, so none was compared."], "structure": {"cell": {"a": 3.728, "c": 7.458}, "sites": [["Ni", "2e", 0, 0.5, 0.5], ["Ni", "2f", 0, 0.5, 0], ["Ni", "2g", 0, 0, 0.2486], ["Zn", "2h", 0.5, 0.5, 0.2484], ["C", "1a", 0, 0, 0], ["N", "1b", 0, 0, 0.5]], "relaxed_in": "r²SCAN", "before_relaxation": {"source": "a calculated one, made by putting other elements into a structure from the Materials Project or the Crystallography Open Database and relaxing it with the learned potential PET-OMat", "space_group": "P4/mmm", "cell": {"a": 3.766, "c": 7.499}, "sites": [["Ni", "2e", 0, 0.5, 0.5], ["Ni", "2f", 0, 0.5, 0], ["Ni", "2g", 0, 0, 0.2488], ["Zn", "2h", 0.5, 0.5, 0.2466], ["C", "1a", 0, 0, 0], ["N", "1b", 0, 0, 0.5]]}}, "values": {"formation_energy_eV_per_atom": -0.113, "energy_above_hull_meV_per_atom": 50, "cohesive_energy_eV_per_atom": 4.44, "band_gap_eV": 0.0, "states_at_fermi_level_per_eV_per_atom": 0.55, "unenhanced_sommerfeld_coefficient_mJ_per_K2_per_mol_of_atoms": 1.29, "density_g_per_cm3": 8.15, "volume_Å3_per_atom": 10.36, "magnetic_order": "none", "dimensions_of_bonding": 3, "is_polar": false, "nearest_neighbours_Å": {"Ni–C": 1.85, "Ni–N": 1.86, "Ni–Zn": 2.63}, "neighbours": {"Ni1": "2 N at 1.86 Å (180° apart), 8 Ni at 2.64 Å and 4 Zn at 2.64 Å", "Ni2": "2 C at 1.86 Å (180° apart), 4 Zn at 2.63 Å and 8 Ni (4 at 2.63 and 4 at 2.64 Å)", "Ni3": "1 C at 1.85 Å, 1 N at 1.87 Å (C–Ni–N 180°), 8 Ni (4 at 2.63 and 4 at 2.64 Å) and 4 Zn at 2.64 Å", "Zn": "12 Ni (4 at 2.63 and 8 at 2.64 Å) [cuboctahedron]", "C": "6 Ni (2 at 1.85 and 4 at 1.86 Å) [CNi₆ octahedron]", "N": "6 Ni (4 at 1.86 and 2 at 1.87 Å) [NNi₆ octahedron]"}, "shortest_distances_of_other_pairs_Å": {"Zn–Zn": 3.71}, "lowest_mixture_of_other_formulas": [{"formula": "Ni3ZnN", "space_group": "Pm-3m", "share_of_atoms": 0.5, "formation_energy_eV_per_atom": -0.171, "structure_is_from": "the Materials Project"}, {"formula": "Ni6Zn2C", "space_group": "Fm-3m", "share_of_atoms": 0.45, "formation_energy_eV_per_atom": -0.172, "structure_is_by_analogy": true}, {"formula": "C", "share_of_atoms": 0.05}], "energy_above_that_mixture_meV_per_atom": 50}, "repeats": [{"of": "relaxation and ground state", "report": ["VASP relaxed Ni₆Zn₂CN again in r²SCAN, from our DFT code's structure but with its own starting spins, with VASP's own PAW files and energies of the elements. Our DFT code's values are in brackets.", "It has space group P4/mmm, with a = 3.730 Å (3.728 Å), c = 7.454 Å (7.458 Å), and no atom shifted by more than 0.001 Å within the cell.", "Formation energy: −0.107 eV per atom (−0.113).", "Volume: 10.37 Å³ per atom (10.36).", "Gap: 0.00 eV (0.00)."], "run_times": {"this_calculation": ["The learned potential PET-OMat, finite-difference Hessian to precondition DFT's relaxation (10 atoms): 10 s on 4 vCPUs (Intel Xeon)."]}}], "notes_on_the_results": {"notes": ["The formation energy is relative to ferromagnetic fcc Ni, hcp Zn, graphite and N₂ molecules.", "No lower state came from starting with parallel or opposed spins."]}, "run_times": {"relaxation_and_ground_state": ["Our DFT code, r²SCAN single point, 12 runs (10 atoms): from 4 s (294 k-points, light settings) to 25 s (294 k-points, spin-polarised, light settings) on 4 vCPUs (AMD EPYC), summing to 2.3 min.", "Our DFT code, r²SCAN single point (20 atoms, 150 k-points, spin-polarised, light settings): 12 s on 16 vCPUs (AMD EPYC).", "Our DFT code, r²SCAN relaxation (10 atoms, 384 k-points, 5 steps): 11 s on 4 vCPUs (AMD EPYC).", "Our DFT code, r²SCAN single point with band energies (10 atoms, 432 k-points, bands at 205 k-points): 9 s on 16 vCPUs (AMD EPYC).", "Together these used 16 vCPU-minutes."]}}